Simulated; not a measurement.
{"formula": "KNa4GaO4", "space_group": "Pbca", "property": "band gap", "method": {"name": "HSE06, without phonons or spin–orbit coupling, but for the values that name the coupling", "program": "dft", "known_error": "In our tests on crystals other than halides to which it gave 4 to 6 eV, HSE06 missed 14 measured band gaps by 0.4 eV on average, nearly always too narrow, and 28 edges of absorption by as much, either way."}, "values": {"band_gap_eV": 4.14, "gap_type": "direct", "valence_top_at": "Γ", "conduction_bottom_at": "Γ", "least_direct_gap_eV": 4.14, "band_gap_with_spin_orbit_eV": 4.14}, "structure": {"cell": {"a": 5.936, "b": 18.667, "c": 10.432}, "sites": [["K", "8c", 0.0902, 0.0036, 0.1559], ["Na", "8c", 0.0674, 0.7484, 0.0744], ["Na", "8c", 0.0774, 0.6778, 0.3249], ["Na", "8c", 0.0964, 0.0668, 0.4436], ["Na", "8c", 0.1084, 0.1444, 0.6959], ["Ga", "8c", 0.2018, 0.1285, 0.9628], ["O", "8c", 0.1113, 0.6253, 0.5366], ["O", "8c", 0.1634, 0.5496, 0.8853], ["O", "8c", 0.201, 0.636, 0.1335], ["O", "8c", 0.2084, 0.7098, 0.8706]], "relaxed_in": "r²SCAN", "starting_structure": "a calculated one from the Materials Project"}, "ground_state": {"method": "r²SCAN", "program": "dft", "energy_above_hull_meV_per_atom": 0, "band_gap_eV": 3.2, "magnetic_order": "none"}, "notes_on_the_results": {"notes": ["Spin–orbit coupling doesn't change the gap in r²SCAN on this structure, and so is taken not to change HSE06's."]}, "run_times": {"this_property": ["HSE06 single point (80 atoms, 6 k-points): 42 s on 32 vCPUs (Intel Xeon).", "r²SCAN+SOC single point with band energies (80 atoms, 8 k-points, with a search for the band edges over many further k-points): 72 s on 16 vCPUs (Intel Xeon).", "Together these used 42 vCPU-minutes.", "Of these, the runs added for a study of the band edges with spin–orbit coupling (methods run: r²SCAN+SOC) used 19 vCPU-minutes.", "A calculation may also rest on runs that weren't added for it."]}}